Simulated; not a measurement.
{"formula": "CePtAl2", "space_group": "Cmcm", "property": "magnetic ordering temperature, exchange couplings and magnons", "method": {"name": "r²SCAN linear response, with a classical Monte Carlo", "program": "The DFT code and UppASD 6.0.2"}, "notes": ["The spins are turned slightly, with all the electrons free to relax, and the energy is mapped on E = −Σ J e·e over pairs of unit vectors, so a positive J favours parallel spins.", "The response is on a k-mesh of 300 points, with 172 empty bands and a smearing of 0.1 eV.", "The Curie–Weiss temperature is much rougher than an ordering temperature, and can have the wrong sign where couplings compete.", "The remaining notes are on the crystal's structure and ground state.", "r²SCAN leaves the 4f electron of trivalent Ce at the Fermi level, which can make an insulator a metal. A partly filled 4f shell has several states in r²SCAN, and a calculation can end in one that is up to 0.1 eV per atom above the lowest.", "r²SCAN can give a metal moments that are too large, or that the real one lacks, and can choose the wrong order."], "caution": "Some of these results are doubtful; see the notes after them.", "values": {"neel_temperature_K": null}, "structure": {"cell": {"a": 4.223, "b": 11.124, "c": 7.067}, "sites": [["Ce", "4c", 0, 0.0572, 0.25], ["Pt", "4c", 0, 0.7824, 0.25], ["Al", "8f", 0, 0.3348, 0.0577]], "relaxed_in": "r²SCAN", "starting_structure": "a calculated one from the Materials Project"}, "ground_state": {"method": "r²SCAN", "program": "dft", "energy_above_hull_meV_per_atom": 0, "magnetic_order": "antiferromagnetic", "kind_of_order_is_decided_in_this_method": false}, "notes_on_the_results": {"notes": ["Because of the f moments of Ce, none of the figures below is given as a value.", "In this calculation it is a metal. Its spins are Ce 1.11 μB, with what they induce around them. Spin–orbit coupling is left out, and the functional describes the f moments of Ce badly, so what follows may be far from the truth.", "The chief couplings in meV, each with the first atom's number of such neighbours and how their spins lie: Ce–Ce +4.31 (2 at 3.76 Å, parallel), −0.73 (2 at 4.22 Å, opposed), −0.23 (4 at 5.65 Å, opposed), −0.38 (4 at 5.95 Å, half opposed), +0.27 (4 at 5.95 Å, half opposed), +0.21 (4 at 7.98 Å, half opposed), +0.10 to +0.15 (8 at 8.43 Å, half opposed).", "All of one atom's couplings add up to: Ce +10.8 meV. In such a sum each counts as positive where it favours this order. The model fades them out between 7 and 14 Å, and each sum is of the faded ones, though the chief couplings are given whole. Pairs that the crystal's symmetry relates have different couplings in this order, which no Heisenberg model on a rigid lattice would give. The couplings are therefore averaged, and then add up to: Ce +10.6 meV. In the model, parallel spins lie 1.5 meV per spin above this order, with the structure held.", "Cooled in UppASD, the model ends in a spiral or canted state, 0.20 meV per spin below this order. That gain is 3.7% of the cooled state's energy. In that state the Ce–Ce pairs at 5.95 Å that are parallel in this order have a mean cosine of −0.22, and the Ce–Ce pairs at 5.95 Å that are opposed in this order have a mean cosine of −0.15. That is for the averaged couplings. With those that were calculated, a small turn lowers this order's energy.", "In a classical Monte Carlo (UppASD) the cooled state orders at 21 K, against 42 K in mean field. That state isn't the collinear order that was calculated. Couplings from small turns may not hold so far from the calculated order, so they suggest only that turning some spins would lower it. Moments this small change their size as they turn, which the model leaves out, so the temperatures may be wrong by a factor of two or more. The Curie–Weiss temperature is +29 K.", "The remaining notes are on the crystal's structure and ground state.", "The magnetic order is undecided, since the lowest states are too close to rank with confidence."]}, "run_times": {"this_property": ["r²SCAN single point (16 atoms, 48 k-points, spin-polarised, light settings): 51 s on 4 vCPUs (AMD EPYC).", "r²SCAN single point with exchange couplings (16 atoms, 300 k-points, spin-polarised): 50 min on 16 vCPUs (AMD EPYC).", "UppASD, classical Heisenberg Monte Carlo temperature scan with the model's ground state (4 spins and 300 couplings per cell, supercells of some thousands of spins): 17 s on 16 vCPUs (Intel Xeon).", "Together these used 13 vCPU-hours."]}}